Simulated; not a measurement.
{"formula": "Mg3AgAu", "space_group": "Pm-3m", "property": "orbital make-up of the electronic states", "method": {"name": "r²SCAN, with Löwdin's projections of the states", "program": "our DFT code", "known_error": "In our tests on 61 crystals, our DFT code and VASP agreed within 0.05 eV on a centre and 1 point on a share nine times in ten, but another choice of orbitals often changes a share by 10 to 60% of itself, and typically moves a centre by 0.1 eV, or by 0.3 for an early metal's d and 0.7 for a metal's p."}, "notes": ["Our DFT code projects the states on free atoms' orbitals, made orthogonal by Löwdin's method, and our own script averages over energy, so counts and shares are approximate.", "A shell's centre is the mean energy of the middle 80% of its filled states, over all its element's atoms, and its marks are the means around their 10% and 90% points. Its count includes its share of the bonds, so a formally empty shell has one too.", "Energies are from the Fermi level, and states are counted down to −12 eV. A shell may have gaps between its marks, so its centre is a mean and needn't be a level. Weight in a distant band can pull a mark far out, and the centre too.", "Densities of states are of both spins, and are converged to about 5%, except beside narrow peaks and in dips. Those at the Fermi level are averaged over about 0.1 eV, so beside a steep edge they take in its tail.", "These states are calculated without spin–orbit coupling, which would split Au 5d."], "caution": "Some of these results are doubtful; see the notes after them.", "values": {"filled_shells": {"Ag 4d": {"electrons_per_atom": 9.9, "centre_eV": -5.3, "lower_mark_eV": -6.0, "upper_mark_eV": -4.5}, "Au 5d": {"electrons_per_atom": 9.8, "centre_eV": -5.2, "lower_mark_eV": -5.9, "upper_mark_eV": -4.5}}, "states_at_the_fermi_level_per_eV_per_atom": 0.32, "mean_states_per_eV_per_atom_in_ranges_from_the_fermi_level": {"−1.5 to 0 eV": 0.32, "−0.3 to 0 eV": 0.27, "0 to 0.3 eV": 0.34, "0 to 1.5 eV": 0.29}, "shares_at_the_fermi_level_percent": {"Au 5d": 2, "Ag 4d": 2, "the rest": 96}, "states_at_the_fermi_level_per_eV_per_atom_of_its_element": {"Ag 4d": 0.027, "Au 5d": 0.04}}, "structure": {"cell": {"a": 6.579}, "sites": [["Mg", "1a", 0, 0, 0], ["Mg", "8g", 0.2644, 0.2644, 0.2644], ["Ag", "3d", 0.5, 0, 0], ["Au", "3c", 0, 0.5, 0.5]], "relaxed_in": "r²SCAN", "starting_structure": "a calculated one from the Alexandria database"}, "ground_state": {"method": "r²SCAN", "program": "our DFT code", "energy_above_hull_meV_per_atom": 48, "magnetic_order": "none"}, "notes_on_the_results": {"notes": ["Within 1.5 eV of the Fermi level the density of states, per eV and atom and averaged over about 0.1 eV, is highest (0.38) at −0.50 eV. Within 1.5 eV of the Fermi level it is lowest (0.21) at +1.45 eV.", "The rest of the states lies in shells that aren't named, such as most elements' outer s, or in no orbital, as between the atoms. At the Fermi level it is so large that the named shells are a poor description. Most metals' empty p shells aren't projected on, so their neighbours' counts and shares take in part of that weight."]}, "run_times": {"this_property": ["Our DFT code, r²SCAN single point with density of states (15 atoms, 6×6×6 k-mesh, 10×10×10 k-mesh for the density of states): 15 s on 16 vCPUs (Intel Xeon)."]}}